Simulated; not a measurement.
{"formula": "Na2MnI2Br2", "space_group": "Cmmm", "property": "electric field gradients and quadrupole couplings", "method": {"name": "r²SCAN+U+rVV10 (U = 1.7 eV on Mn)", "program": "dft", "known_error": "In our tests on 74 crystals, none a known magnet or with a U, 83 quadrupole couplings lay typically 10% from the measured ones, but small ones can be far off, and in four salts with nearly degenerate d orbitals Fe's Mössbauer splittings were mostly 1.6 to 3 times too large."}, "notes": ["The gradients are for atoms at rest. Vzz is the tensor's principal value of largest size. A coupling is the size of eQVzz/h, for the isotope's tabulated quadrupole moment Q (Stone, IAEA, INDC(NDS)-0833, 2021).", "Spin–orbit coupling is left out, which can move the gradients at and beside I. In our tests it moved some heavy elements' by next to nothing, and Bi's in Bi₂Se₃ by over half.", "The gradients are those of the magnetic state, whose order, uneven filling of the orbitals or slight distortion can give a site a gradient or an asymmetry that the structure's symmetry forbids. Where it makes a site's atoms differ, the largest is given. An NQR line leaves out the hyperfine field of that order, which would split it.", "The remaining notes are on the crystal's structure and ground state.", "In our tests on five chlorides and bromides, the gap in r²SCAN with a U was up to 1.5 eV too narrow.", "r²SCAN+U+rVV10 can choose the wrong magnetic order, or give one to a crystal that really has none."], "structure": {"cell": {"a": 8.259, "b": 12.515, "c": 4.134}, "sites": [["Na", "4e", 0.25, 0.25, 0], ["Mn", "2c", 0.5, 0, 0.5], ["I", "4g", 0.2504, 0, 0], ["Br", "4j", 0, 0.2801, 0.5]], "relaxed_in": "r²SCAN+U+rVV10 (U = 1.7 eV on Mn)", "starting_structure": "a calculated one, made by putting other elements into a structure from the Materials Project or the Crystallography Open Database and relaxing it with the learned potential PET-OMat"}, "values": {"sites": {"Na": {"Vzz_1e21_V_per_m2": 0.21, "asymmetry": 0.59, "isotope": "23Na", "quadrupole_coupling_size_MHz": 0.532, "highest_NQR_line_MHz": 0.281}, "Mn": {"Vzz_1e21_V_per_m2": 0.37, "asymmetry": 0.27, "isotope": "55Mn", "quadrupole_coupling_size_MHz": 2.92, "highest_NQR_line_MHz": 0.862}, "I": {"Vzz_1e21_V_per_m2": -10.0, "asymmetry": 0.34, "isotope": "127I", "quadrupole_coupling_size_MHz": 167, "highest_NQR_line_MHz": 48.9}, "Br": {"Vzz_1e21_V_per_m2": 7.13, "asymmetry": 0.03, "Vzz_axis": "along b (towards a neighbouring Mn)", "isotope": "79Br", "quadrupole_coupling_size_MHz": 53.2, "highest_NQR_line_MHz": 26.6}}}, "ground_state": {"method": "r²SCAN+U+rVV10", "program": "dft", "energy_above_hull_meV_per_atom": 14, "magnetic_order": "antiferromagnetic"}, "notes_on_the_results": {"notes": ["By Löwdin's projections, Br's p orbital along the axis of Vzz holds 1.87 electrons, and the two across it 1.92 each on average. These counts move charge from anions to cations, so they compare only between sites with like neighbours, and to about 0.03 electron. In our tests an imbalance of under 0.2 electron followed the gradient poorly."]}, "run_times": {"this_property": ["r²SCAN+U+rVV10 single point with electric field gradients (14 atoms, 160 k-points, spin-polarised): 44 s on 16 vCPUs (Intel Xeon).", "r²SCAN+U+rVV10 single point (14 atoms, 160 k-points, spin-polarised): 47 s on 16 vCPUs (Intel Xeon).", "Together these used 24 vCPU-minutes."]}}